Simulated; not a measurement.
{"formula": "BaFe2(SeO3)4", "space_group": "P2/c", "property": "refractive index and optical absorption", "method": {"name": "r²SCAN+U by independent particles, moved to HSE06's gap, without excitons, local fields, phonons or spin–orbit coupling", "program": "dft", "known_error": "We have no test on magnets, and in our tests on 54 other crystals with direct gaps over 1.2 eV, it missed the refractive index measured below the gap by 3% on average."}, "notes": ["In a magnet one shift for all transitions is crude, and those within an ion's own shell, which colour many such crystals, are missing.", "The onsets share the error of HSE06's gap. In our tests on 44 magnetic insulators of 3d metals, HSE06 missed the measured gap, mostly an edge of absorption, by 0.7 eV on average, and was usually too wide.", "The remaining notes are on the crystal's structure and ground state.", "In our tests on oxides, the gap in r²SCAN with a U missed measured ones by 0.5 eV on average, and was about as often too wide as too narrow.", "r²SCAN+U can choose the wrong magnetic order, or give one to a crystal that really has none."], "values": {"refractive_index_at_long_wavelengths": 1.93, "electronic_permittivity": 3.74, "refractive_index_at_589_nm": 1.99, "refractive_index_at_589_nm_by_polarisation": {"at 7° from c": 1.92, "nearly perpendicular to the bc plane": 2.0, "along b": 2.06}, "birefringence_at_long_wavelengths": 0.122, "birefringence_at_589_nm": 0.135, "abbe_number": 20, "onset_of_direct_absorption_at_1_per_μm_eV": 3.6, "onset_above_band_gap_eV": 0.09, "onset_of_direct_absorption_at_10_per_μm_eV": 3.89, "direct_absorption_at_589_nm_per_μm": 0, "efficiency_of_an_ideal_solar_cell_0.5_μm_thick_by_direct_absorption_percent": 0.9}, "structure": {"cell": {"a": 10.147, "b": 5.262, "c": 13.892, "beta": 130.37}, "sites": [["Ba", "2e", 0, 0.4333, 0.25], ["Fe", "2a", 0, 0, 0], ["Fe", "2b", 0.5, 0.5, 0], ["Se", "4g", 0.2529, 0.4946, 0.095], ["Se", "4g", 0.342, 0.0075, 0.8179], ["O", "4g", 0.0907, 0.3124, 0.9689], ["O", "4g", 0.1382, 0.0784, 0.1852], ["O", "4g", 0.1857, 0.2112, 0.5281], ["O", "4g", 0.2962, 0.2881, 0.852], ["O", "4g", 0.3501, 0.1938, 0.4178], ["O", "4g", 0.4214, 0.4481, 0.099]], "relaxed_in": "r²SCAN+U (U = 2.5 eV on Fe)", "starting_structure": "a measured one from the Crystallography Open Database"}, "ground_state": {"method": "r²SCAN+U", "program": "dft", "energy_above_hull_meV_per_atom": 0, "magnetic_order": "antiferromagnetic"}, "notes_on_the_results": {"notes": ["Every transition is moved up by 0.94 eV, which makes the least direct gap 3.53 eV, as in HSE06. That is also its band gap, to within 0.02 eV.", "The transition across r²SCAN+U's least direct gap is forbidden or nearly so: its Kane energy 2|p|²/m is under 0.01 eV. The first transition at that point whose mean Kane energy is 1 eV or more lies 2.20 eV higher.", "The polarisations' onsets lie close together: their spread, from where one reaches 1 per μm to where all do, is 0.04 eV.", "Up to 11 eV, the mean ε₂, smoothed, has peaks of 2.0 at 4.5 eV, 3.5 at 7.4 eV and 3.6 at 9.0 eV."]}, "run_times": {"this_property": ["HSE06 single point with band energies (76 atoms, 9 k-points, bands at 3 k-points, spin-polarised): 3.1 min on 32 vCPUs (AMD EPYC).", "r²SCAN+U single point with independent-particle optics (76 atoms, 45 k-points, 295 empty bands, spin-polarised): 66 min on 32 vCPUs (AMD EPYC).", "r²SCAN+U single point with independent-particle optics (76 atoms, 45 k-points, 1 k-point for the optics, 180 empty bands, spin-polarised): 5.0 min on 16 vCPUs (AMD EPYC).", "Together these used 38 vCPU-hours."]}}